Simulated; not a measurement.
{"formula": "Bi(HSeO3)(SeO3)", "space_group": "Cc", "property": "point defect", "of": {"defect": "O vacancy", "site": ["O", "4a", 0.2215, 0.3257, 0.6235]}, "method": {"name": "HSE06 supercell at one k-point, with the atoms held where r²SCAN+rVV10 left them after a search in PBEsol, and corrected for its size", "program": "VASP 6.6.1, with our DFT code for the band gap and the permittivities, and pydefect 0.10.1 for the correction", "known_error": "Seven anion vacancies' levels were 0.5 eV from measured ones on average."}, "notes": ["A charge more negative than −2 would be unusual for this defect, and isn't counted. Its last electrons may be trapped on the host's atoms beside it.", "In such a compound of Bi, HSE06's gap may be too wide as well as too narrow, and the levels' depths err with it.", "The remaining notes are on the crystal's structure and ground state.", "Without spin–orbit coupling, a wide gap in r²SCAN+rVV10 of an oxide of Bi is typically within about 10% of the measured edge of absorption.", "With spin–orbit coupling a gap in r²SCAN+rVV10 is usually too narrow, so it needn't be nearer the real one than the gap without."], "caution": "Some of these results are doubtful; see the notes after them.", "structure": {"cell": {"a": 5.483, "b": 7.547, "c": 13.939, "beta": 89.24}, "sites": [["Bi", "4a", 0, 0.1936, 0], ["H", "4a", -0.0843, 0.1082, 0.7994], ["Se", "4a", 0.456, 0.0667, 0.1404], ["Se", "4a", 0.478, 0.3081, 0.822], ["O", "4a", 0.2599, 0.2468, 0.3576], ["O", "4a", 0.2215, 0.3257, 0.6235], ["O", "4a", 0.3267, 0.3543, 0.9256], ["O", "4a", 0.2435, 0.2313, 0.1299], ["O", "4a", 0.4093, -0.0261, 0.0276], ["O", "4a", 0.5592, 0.5278, 0.789]], "relaxed_in": "r²SCAN+rVV10", "starting_structure": "a calculated one from the Materials Project"}, "values": {"host_band_gap_eV": 4.88, "stable_charges": null, "transition_levels": [{"charges": "+2/+1", "above_valence_band_eV": 1.57, "below_conduction_band_eV": 3.31}, {"charges": "+1/0", "above_valence_band_eV": 2.03, "below_conduction_band_eV": 2.85}, {"charges": "0/-2", "above_valence_band_eV": null, "below_conduction_band_eV": null}]}, "ground_state": {"method": "r²SCAN+rVV10", "program": "our DFT code", "energy_above_hull_meV_per_atom": 27, "magnetic_order": "none"}, "notes_on_the_results": {"notes": ["Charges from +2 to −4 were calculated, in a supercell of 120 atoms whose images lie 11.0 Å apart. There, at one k-point, VASP relaxed 17 defect structures with PBEsol, and then, with r²SCAN+rVV10, the best at each charge that the defect held. A relaxation stops, often at its first step in the second functional, once it is predicted to gain under 4 meV more in the first or 8 meV in the second, and that gain is counted. One that runs out of steps may have up to 50 meV left. The size correction (after Kumagai and Oba) uses a static permittivity of 8.6 to 18.9 by axis. Of two sites it is on the one that is lowest at a charge of +2, by 0.24 eV in PBEsol. Its other charges were started only there, and on another site its levels may differ. Of the six sites that O has, only three were calculated.", "VASP then ran HSE06 on seven of the defect's structures and on the perfect cell, with the atoms held. Those are the states that were stable in r²SCAN or might become so, and the hybrid hasn't tested any other charge. The valence-band top is the perfect cell's highest level, moved by r²SCAN's step from its k-point to the true top, and the gap of 4.9 eV is HSE06's by our DFT code. These values leave out spin–orbit coupling, which narrows the ground state's gap by 0.75 eV.", "The study in r²SCAN has these doubts. At a charge of −2, but for the move of the conduction-band bottom to HSE06's, electrons are bound hardly more deeply than in the perfect crystal, if at all, and may lie on the host. So that charge isn't counted. At a charge of −4, but for the move of the conduction-band bottom to HSE06's, electrons are bound hardly more deeply than in the perfect crystal, if at all, and may lie on the host. So that charge isn't counted. Whether a charge more negative than 0 is stable isn't known, since that turns on an energy that this method can't give. The hybrid ran only on its structures, so a level beside a charge of −2 and −4 isn't settled here either.", "As the Fermi level rises through the gap, the defect's charge seems to go from +2 to +1, then 0, then −2, then −4. (+2/+1) lies 1.57 eV above the valence-band top and 3.31 eV below the conduction-band bottom. (+1/0) lies 2.03 eV above the valence-band top and 2.85 eV below the conduction-band bottom. (0/−2) isn't settled, and came out 3.14 eV above the valence-band top and 1.74 eV below the conduction-band bottom. It takes more than one electron at once (negative U), and there the charge −1 lies 0.73 eV higher. (−2/−4) isn't settled, and came out 3.49 eV above the valence-band top and 1.39 eV below the conduction-band bottom. It takes more than one electron at once (negative U), and there the charge −3 lies 0.34 eV higher.", "Counting from the valence-band top, the study from r²SCAN+rVV10's energies, in the same gap, has (+2/+1) at 1.48 eV; (+1/0) at 2.00 eV; (0/−2) at 3.01 eV; (−2/−4) at 3.32 eV. Not all of that study's levels are settled.", "At a charge of +2, its nearest Se (at first 1.68 Å away) moves about 0.7 Å outwards. At a charge of +1, with one unpaired electron and 76% of the atoms' spin on one Se and one O, its nearest Se (at first 1.68 Å away) moves about 0.15 Å inwards. At a charge of 0, its nearest Se (at first 1.68 Å away) moves about 0.4 Å inwards. At a charge of −2, one Se atom nearby moves 1.0 Å towards the site, and then has 1 O at 1.84 Å, while one other Se atom moves 0.5 Å towards the site. At a charge of −4, one Se atom nearby moves 1.4 Å, into the empty site, and then has 1 Bi at 2.55 Å, 2 H at 2.92 to 3.02 Å, 1 Se at 2.94 Å and 1 O at 3.09 Å.", "At a charge of +1, HSE06 leaves a force of 0.8 eV/Å, net of any in the perfect cell, on an atom, so that state might gain up to some tenths of an eV by relaxing.", "It didn't settle on every site, so a lower one may have been missed.", "At a charge of −4 it has in effect become Se on O's site beside a vacancy of Se. No barrier to that change was calculated, so a plain vacancy may persist, with other levels. Only the nearest neighbours are listed, so longer bonds may be left out.", "The remaining notes are on the crystal's structure and ground state.", "The crystal's relaxation moved far from the starting structure."]}, "run_times": {"this_property": ["Our DFT code, r²SCAN single point (20 atoms, 30 k-points): 12 s on 4 vCPUs (Intel Xeon).", "Our DFT code, r²SCAN single point (20 atoms, 144 k-points): 11 s on 16 vCPUs (Intel Xeon).", "Our DFT code, r²SCAN single point with band energies, 2 runs (20 atoms, 30 k-points): 17 s (bands at 45 k-points) and 68 s (bands at 79 k-points) on 16 vCPUs (Intel Xeon).", "Our DFT code, r²SCAN single point with band energies, 2 runs (20 atoms): 22 s (30 k-points, bands at 15 k-points) and 26 s (72 k-points, bands at 4 k-points) on 4 vCPUs (Intel Xeon).", "Our DFT code, HSE06 single point with band energies (20 atoms, 30 k-points, bands at 4 k-points): 14 min on 16 vCPUs (Intel Xeon).", "Our DFT code, r²SCAN DFPT Γ-point phonons, permittivity and Born charges with their ground state (20 atoms, 30 k-points, 144-point k-mesh for the field's response in a reduced basis): 16 min on 16 vCPUs (Intel Xeon).", "pydefect, finite-size charge corrections, 25 runs: 2 to 4 s each on 4 vCPUs, summing to 81 s.", "Its runs, timed or not, include those on the perfect crystal, and the semilocal search for the defect's structures."]}}